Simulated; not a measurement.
{"series": "A free film of a compound in the phase polar orthorhombic (Pca2₁) with (101) faces, 8 layers of cations thick, at its crystal's own lattice, with 1 × (O added as a peroxide) on each face of the cell", "what_changes": "the compound", "about": "These values are gathered from the members' own records, and the series may have further members that aren't given here. A pair of members is compared in the methods that have both. The methods disagree on it if two put it in opposite orders, each by more than any stated margin, and it's otherwise too close to tell if one is within that margin. Signs are counted likewise. A percentage is null where the mean size is within the margin. Agreement between methods doesn't show that they're right.", "quantities": [{"quantity": "the film's energy over the compound's usual crystal, against free O2 at 0 K, in meV per cation", "methods_and_checks": ["Single points, in VASP unless another code is named, on r²SCAN+rVV10 structures that the learned potential PET-MAD searched, at 0 K with static nuclei. One-shot HSE06 is HSE06's energy and levels on r²SCAN+rVV10's orbitals, without self-consistency. It hasn't been checked against measurements. A search with twice the effort, from another seed, found a lower form, by over 0.02 J/m², in 3 of 34 films with an ending or moved ions that keep their phase. The largest gain was 0.09 J/m², or 8% of their mean surface energy. The records give the forms so found, but a film with no such start may have missed as much."], "members": [{"member": "HfO2", "note": "A film that we count as having left this phase is 0.02 J/m² lower in r²SCAN+rVV10. Its faces have over 11 μC/cm² of uncancelled charge. The bare film that its change counts from is only metastable, 0.27 J/m² over one that has left the phase, in r²SCAN+rVV10.", "r²SCAN+rVV10": 664.4, "r²SCAN": 617.9, "PBEsol": 560.7, "LDA": 574.1, "one-shot HSE06": 595.0, "HSE06": 592.7}, {"member": "ZrO2", "note": "A film that we count as having left this phase is 0.27 J/m² lower in r²SCAN+rVV10. Its faces have over 11 μC/cm² of uncancelled charge. Any faces with which it leaves its phase are passed over, so its faces needn't be those that it has at other thicknesses. The bare film that its change counts from is only metastable, 0.24 J/m² over one that has left the phase, in r²SCAN+rVV10.", "r²SCAN+rVV10": 647.1, "r²SCAN": 597.5, "PBEsol": 561.0, "LDA": 598.3, "one-shot HSE06": 588.0, "HSE06": 586.6}, {"member": "Hf0.5Zr0.5O2", "note": "A film that we count as having left this phase is 0.05 J/m² lower in r²SCAN+rVV10. Its faces have over 11 μC/cm² of uncancelled charge. It may be partway to the tetragonal (P4₂/nmc) phase, whose crystal, turned and evenly strained, fits its middle better than its own does: the atoms are a root-mean-square 0.27 Å off, against 0.31. The bare film that its change counts from is only metastable, 0.21 J/m² over one that has left the phase, in r²SCAN+rVV10.", "r²SCAN+rVV10": 621.4, "r²SCAN": 578.1, "PBEsol": 523.2, "LDA": 531.9, "one-shot HSE06": 562.2, "HSE06": 559.0}], "agreement": {"margin": 3.0, "all methods": {"on_each_member's_sign": {"agree": 3, "disagree": 0}, "on_each_pair's_order": {"agree": 2, "disagree": 1}}, "r²SCAN against r²SCAN+rVV10": {"on_each_member's_sign": {"agree": 3, "disagree": 0}, "on_each_pair's_order": {"agree": 3, "disagree": 0}, "mean_difference": -46.5, "mean_absolute_difference_as_percent_of_the_mean_size": 7.2, "mean_absolute_difference_in_changes_between_members_as_percent_of_their_mean_size": 14.7}, "PBEsol against r²SCAN+rVV10": {"on_each_member's_sign": {"agree": 3, "disagree": 0}, "on_each_pair's_order": {"agree": 2, "disagree": 0, "too_close_to_tell": 1}, "mean_difference": -96.0, "mean_absolute_difference_as_percent_of_the_mean_size": 14.9, "mean_absolute_difference_in_changes_between_members_as_percent_of_their_mean_size": 40.9}, "LDA against r²SCAN+rVV10": {"on_each_member's_sign": {"agree": 3, "disagree": 0}, "on_each_pair's_order": {"agree": 2, "disagree": 1}, "mean_difference": -76.2, "mean_absolute_difference_as_percent_of_the_mean_size": 11.8, "mean_absolute_difference_in_changes_between_members_as_percent_of_their_mean_size": 96.5}, "one-shot HSE06 against r²SCAN+rVV10": {"on_each_member's_sign": {"agree": 3, "disagree": 0}, "on_each_pair's_order": {"agree": 3, "disagree": 0}, "mean_difference": -62.6, "mean_absolute_difference_as_percent_of_the_mean_size": 9.7, "mean_absolute_difference_in_changes_between_members_as_percent_of_their_mean_size": 24.0}, "HSE06 against r²SCAN+rVV10": {"on_each_member's_sign": {"agree": 3, "disagree": 0}, "on_each_pair's_order": {"agree": 3, "disagree": 0}, "mean_difference": -64.9, "mean_absolute_difference_as_percent_of_the_mean_size": 10.1, "mean_absolute_difference_in_changes_between_members_as_percent_of_their_mean_size": 26.0}}}, {"quantity": "the film's gap, in eV", "methods_and_checks": ["Single points, in VASP unless another code is named, on r²SCAN+rVV10 structures that the learned potential PET-MAD searched, at 0 K with static nuclei. One-shot HSE06 is HSE06's energy and levels on r²SCAN+rVV10's orbitals, without self-consistency. The crystals' ionisation energies in HSE06, one-shot or self-consistent, against 9 from photoemission on oxides and GaN: 7% off on average (our mark is 10%), and 3 are too large in size; the changes between them are 71% off (mark 50%), and 24 of 27 go the right way. This missed our marks. A search with twice the effort, from another seed, found a lower form, by over 0.02 J/m², in 3 of 34 films with an ending or moved ions that keep their phase. The largest gain was 0.09 J/m², or 8% of their mean surface energy. The records give the forms so found, but a film with no such start may have missed as much. One-shot gaps are wider than self-consistent ones by 10% in TiO2, 32% in CeO2, and within 5% of them in our other compounds that had both."], "members": [{"member": "HfO2", "note": "A film that we count as having left this phase is 0.02 J/m² lower in r²SCAN+rVV10. Its faces have over 11 μC/cm² of uncancelled charge. The bare film that its change counts from is only metastable, 0.27 J/m² over one that has left the phase, in r²SCAN+rVV10.", "r²SCAN+rVV10": 1.86, "one-shot HSE06": 3.27, "HSE06": 2.99}, {"member": "ZrO2", "note": "A film that we count as having left this phase is 0.27 J/m² lower in r²SCAN+rVV10. Its faces have over 11 μC/cm² of uncancelled charge. Any faces with which it leaves its phase are passed over, so its faces needn't be those that it has at other thicknesses. The bare film that its change counts from is only metastable, 0.24 J/m² over one that has left the phase, in r²SCAN+rVV10.", "r²SCAN+rVV10": 1.63, "one-shot HSE06": 2.99, "HSE06": 2.73}, {"member": "Hf0.5Zr0.5O2", "note": "A film that we count as having left this phase is 0.05 J/m² lower in r²SCAN+rVV10. Its faces have over 11 μC/cm² of uncancelled charge. It may be partway to the tetragonal (P4₂/nmc) phase, whose crystal, turned and evenly strained, fits its middle better than its own does: the atoms are a root-mean-square 0.27 Å off, against 0.31. The bare film that its change counts from is only metastable, 0.21 J/m² over one that has left the phase, in r²SCAN+rVV10.", "r²SCAN+rVV10": 2.38, "one-shot HSE06": 3.74, "HSE06": 3.51}], "agreement": {"margin": 0.05, "all methods": {"on_each_member's_sign": {"agree": 3, "disagree": 0}, "on_each_pair's_order": {"agree": 3, "disagree": 0}}, "one-shot HSE06 against r²SCAN+rVV10": {"on_each_member's_sign": {"agree": 3, "disagree": 0}, "on_each_pair's_order": {"agree": 3, "disagree": 0}, "mean_difference": 1.38, "mean_absolute_difference_as_percent_of_the_mean_size": 70.4, "mean_absolute_difference_in_changes_between_members_as_percent_of_their_mean_size": 6.7}, "HSE06 against r²SCAN+rVV10": {"on_each_member's_sign": {"agree": 3, "disagree": 0}, "on_each_pair's_order": {"agree": 3, "disagree": 0}, "mean_difference": 1.12, "mean_absolute_difference_as_percent_of_the_mean_size": 57.2, "mean_absolute_difference_in_changes_between_members_as_percent_of_their_mean_size": 4.0}}}, {"quantity": "the energy of the change from the bare film, against free O2 at 0 K, in eV for each (O added as a peroxide)", "methods_and_checks": ["Single points, in VASP unless another code is named, on r²SCAN+rVV10 structures that the learned potential PET-MAD searched, at 0 K with static nuclei. One-shot HSE06 is HSE06's energy and levels on r²SCAN+rVV10's orbitals, without self-consistency. It hasn't been checked against measurements. A search with twice the effort, from another seed, found a lower form, by over 0.02 J/m², in 3 of 34 films with an ending or moved ions that keep their phase. The largest gain was 0.09 J/m², or 8% of their mean surface energy. The records give the forms so found, but a film with no such start may have missed as much."], "members": [{"member": "HfO2", "note": "A film that we count as having left this phase is 0.02 J/m² lower in r²SCAN+rVV10. Its faces have over 11 μC/cm² of uncancelled charge. The bare film that its change counts from is only metastable, 0.27 J/m² over one that has left the phase, in r²SCAN+rVV10.", "r²SCAN+rVV10": -0.426, "r²SCAN": -0.317, "PBEsol": -0.469, "LDA": -0.808, "one-shot HSE06": -0.202, "HSE06": -0.206}, {"member": "ZrO2", "note": "A film that we count as having left this phase is 0.27 J/m² lower in r²SCAN+rVV10. Its faces have over 11 μC/cm² of uncancelled charge. Any faces with which it leaves its phase are passed over, so its faces needn't be those that it has at other thicknesses. The bare film that its change counts from is only metastable, 0.24 J/m² over one that has left the phase, in r²SCAN+rVV10.", "r²SCAN+rVV10": -0.061, "r²SCAN": -0.02, "PBEsol": -0.059, "LDA": -0.216, "one-shot HSE06": 0.085, "HSE06": 0.077}, {"member": "Hf0.5Zr0.5O2", "note": "A film that we count as having left this phase is 0.05 J/m² lower in r²SCAN+rVV10. Its faces have over 11 μC/cm² of uncancelled charge. It may be partway to the tetragonal (P4₂/nmc) phase, whose crystal, turned and evenly strained, fits its middle better than its own does: the atoms are a root-mean-square 0.27 Å off, against 0.31. The bare film that its change counts from is only metastable, 0.21 J/m² over one that has left the phase, in r²SCAN+rVV10.", "r²SCAN+rVV10": -0.408, "r²SCAN": -0.293, "PBEsol": -0.464, "LDA": -0.813, "one-shot HSE06": -0.173, "HSE06": -0.185}], "agreement": {"margin": 0.03, "all methods": {"on_each_member's_sign": {"agree": 2, "disagree": 1}, "on_each_pair's_order": {"agree": 2, "disagree": 0, "too_close_to_tell": 1}}, "r²SCAN against r²SCAN+rVV10": {"on_each_member's_sign": {"agree": 2, "disagree": 0, "too_close_to_tell": 1}, "on_each_pair's_order": {"agree": 2, "disagree": 0, "too_close_to_tell": 1}, "mean_difference": 0.0883, "mean_absolute_difference_as_percent_of_the_mean_size": 29.6, "mean_absolute_difference_in_changes_between_members_as_percent_of_their_mean_size": 20.3}, "PBEsol against r²SCAN+rVV10": {"on_each_member's_sign": {"agree": 3, "disagree": 0}, "on_each_pair's_order": {"agree": 2, "disagree": 0, "too_close_to_tell": 1}, "mean_difference": -0.0323, "mean_absolute_difference_as_percent_of_the_mean_size": 11.3, "mean_absolute_difference_in_changes_between_members_as_percent_of_their_mean_size": 15.9}, "LDA against r²SCAN+rVV10": {"on_each_member's_sign": {"agree": 3, "disagree": 0}, "on_each_pair's_order": {"agree": 2, "disagree": 0, "too_close_to_tell": 1}, "mean_difference": -0.314, "mean_absolute_difference_as_percent_of_the_mean_size": 105.3, "mean_absolute_difference_in_changes_between_members_as_percent_of_their_mean_size": 68.5}, "one-shot HSE06 against r²SCAN+rVV10": {"on_each_member's_sign": {"agree": 2, "disagree": 1}, "on_each_pair's_order": {"agree": 2, "disagree": 0, "too_close_to_tell": 1}, "mean_difference": 0.202, "mean_absolute_difference_as_percent_of_the_mean_size": 67.6, "mean_absolute_difference_in_changes_between_members_as_percent_of_their_mean_size": 24.4}, "HSE06 against r²SCAN+rVV10": {"on_each_member's_sign": {"agree": 2, "disagree": 1}, "on_each_pair's_order": {"agree": 2, "disagree": 0, "too_close_to_tell": 1}, "mean_difference": 0.194, "mean_absolute_difference_as_percent_of_the_mean_size": 64.9, "mean_absolute_difference_in_changes_between_members_as_percent_of_their_mean_size": 23.3}}}, {"quantity": "the vacuum's level beside the polarisation's negative face, over that beside its positive one, in eV", "methods_and_checks": ["Single points, in VASP unless another code is named, on r²SCAN+rVV10 structures that the learned potential PET-MAD searched, at 0 K with static nuclei. One-shot HSE06 is HSE06's energy and levels on r²SCAN+rVV10's orbitals, without self-consistency. It hasn't been checked against measurements. A search with twice the effort, from another seed, found a lower form, by over 0.02 J/m², in 3 of 34 films with an ending or moved ions that keep their phase. The largest gain was 0.09 J/m², or 8% of their mean surface energy. The records give the forms so found, but a film with no such start may have missed as much."], "members": [{"member": "HfO2", "note": "A film that we count as having left this phase is 0.02 J/m² lower in r²SCAN+rVV10. Its faces have over 11 μC/cm² of uncancelled charge. The bare film that its change counts from is only metastable, 0.27 J/m² over one that has left the phase, in r²SCAN+rVV10.", "r²SCAN+rVV10": 2.94, "r²SCAN": 2.95, "PBEsol": 2.73, "LDA": 2.7}, {"member": "ZrO2", "note": "A film that we count as having left this phase is 0.27 J/m² lower in r²SCAN+rVV10. Its faces have over 11 μC/cm² of uncancelled charge. Any faces with which it leaves its phase are passed over, so its faces needn't be those that it has at other thicknesses. The bare film that its change counts from is only metastable, 0.24 J/m² over one that has left the phase, in r²SCAN+rVV10.", "r²SCAN+rVV10": 2.87, "r²SCAN": 2.92, "PBEsol": 2.64, "LDA": 2.66}, {"member": "Hf0.5Zr0.5O2", "note": "A film that we count as having left this phase is 0.05 J/m² lower in r²SCAN+rVV10. Its faces have over 11 μC/cm² of uncancelled charge. It may be partway to the tetragonal (P4₂/nmc) phase, whose crystal, turned and evenly strained, fits its middle better than its own does: the atoms are a root-mean-square 0.27 Å off, against 0.31. The bare film that its change counts from is only metastable, 0.21 J/m² over one that has left the phase, in r²SCAN+rVV10.", "r²SCAN+rVV10": 2.21, "r²SCAN": 2.22, "PBEsol": 2.07, "LDA": 2.05}], "agreement": {"margin": 0.05, "all methods": {"on_each_member's_sign": {"agree": 3, "disagree": 0}, "on_each_pair's_order": {"agree": 2, "disagree": 0, "too_close_to_tell": 1}}, "r²SCAN against r²SCAN+rVV10": {"on_each_member's_sign": {"agree": 3, "disagree": 0}, "on_each_pair's_order": {"agree": 2, "disagree": 0, "too_close_to_tell": 1}, "mean_difference": 0.0233, "mean_absolute_difference_as_percent_of_the_mean_size": 0.9, "mean_absolute_difference_in_changes_between_members_as_percent_of_their_mean_size": 5.5}, "PBEsol against r²SCAN+rVV10": {"on_each_member's_sign": {"agree": 3, "disagree": 0}, "on_each_pair's_order": {"agree": 3, "disagree": 0}, "mean_difference": -0.193, "mean_absolute_difference_as_percent_of_the_mean_size": 7.2, "mean_absolute_difference_in_changes_between_members_as_percent_of_their_mean_size": 12.3}, "LDA against r²SCAN+rVV10": {"on_each_member's_sign": {"agree": 3, "disagree": 0}, "on_each_pair's_order": {"agree": 2, "disagree": 0, "too_close_to_tell": 1}, "mean_difference": -0.203, "mean_absolute_difference_as_percent_of_the_mean_size": 7.6, "mean_absolute_difference_in_changes_between_members_as_percent_of_their_mean_size": 11.0}}}, {"quantity": "the polar shift in the film's middle, as a percentage of the crystal's", "methods_and_checks": ["Single points, in VASP unless another code is named, on r²SCAN+rVV10 structures that the learned potential PET-MAD searched, at 0 K with static nuclei. One-shot HSE06 is HSE06's energy and levels on r²SCAN+rVV10's orbitals, without self-consistency. It hasn't been checked against measurements. A search with twice the effort, from another seed, found a lower form, by over 0.02 J/m², in 3 of 34 films with an ending or moved ions that keep their phase. The largest gain was 0.09 J/m², or 8% of their mean surface energy. The records give the forms so found, but a film with no such start may have missed as much."], "members": [{"member": "HfO2", "note": "A film that we count as having left this phase is 0.02 J/m² lower in r²SCAN+rVV10. Its faces have over 11 μC/cm² of uncancelled charge. The bare film that its change counts from is only metastable, 0.27 J/m² over one that has left the phase, in r²SCAN+rVV10.", "r²SCAN+rVV10": 44.0}, {"member": "ZrO2", "note": "A film that we count as having left this phase is 0.27 J/m² lower in r²SCAN+rVV10. Its faces have over 11 μC/cm² of uncancelled charge. Any faces with which it leaves its phase are passed over, so its faces needn't be those that it has at other thicknesses. The bare film that its change counts from is only metastable, 0.24 J/m² over one that has left the phase, in r²SCAN+rVV10.", "r²SCAN+rVV10": 46.0}, {"member": "Hf0.5Zr0.5O2", "note": "A film that we count as having left this phase is 0.05 J/m² lower in r²SCAN+rVV10. Its faces have over 11 μC/cm² of uncancelled charge. It may be partway to the tetragonal (P4₂/nmc) phase, whose crystal, turned and evenly strained, fits its middle better than its own does: the atoms are a root-mean-square 0.27 Å off, against 0.31. The bare film that its change counts from is only metastable, 0.21 J/m² over one that has left the phase, in r²SCAN+rVV10.", "r²SCAN+rVV10": 35.0}]}]}